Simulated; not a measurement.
{"formula": "AgFeO2", "space_group": "P6_3/mmc", "property": "surface energy and band edges", "of": {"face": "(1 1 -2 0)", "termination": "half a plane of AgFeO2, with AgFeO2 at 1.52 Å beneath it as cut"}, "method": {"name": "r²SCAN+U (U = 2.5 eV on Fe) on a slab, with HSE06 for the band edges that are marked so", "program": "dft", "known_error": "Magnets with a gap are untested, and on ten faces of other crystals ionisation energies were on average 0.8 eV too low in r²SCAN and 0.4 eV off in HSE06, and up to 1.7 and 1.1 too low. No slab in those tests had a U."}, "notes": ["The slab was started in the crystal's magnetic order, and no other was tried at the face.", "The moments are sizes, for each element's outermost atoms, however deep those lie. Each is within a sphere whose radius is about 0.4 of its atom's shortest bond, so a change in that bond at the face changes the value by that alone.", "The cut leaves half of one plane on each side, and a face that ends in a whole plane can have very different values.", "With a U, the d or f electrons at a face may have several states, and no other was sought.", "The slab is bare and stoichiometric. A learned potential (PET-OMat) chose its cut and starting positions, from which r²SCAN+U relaxed it, with its middle held. A reconstruction may have been missed.", "The remaining notes are on the crystal's structure and ground state.", "In our tests on oxides, the gap in r²SCAN with a U missed measured ones by 0.5 eV on average, and was about as often too wide as too narrow.", "r²SCAN+U can choose the wrong magnetic order, or give one to a crystal that really has none."], "caution": "The crystal's structure or ground state is in some doubt; see the notes after the results.", "structure": {"cell": {"a": 3.043, "c": 12.448}, "sites": [["Ag", "2c", "1/3", "2/3", 0.25], ["Fe", "2a", 0, 0, 0], ["O", "4f", "1/3", "2/3", 0.0823]], "relaxed_in": "r²SCAN+U (U = 2.5 eV on Fe)", "starting_structure": "a calculated one from the Materials Project", "slab": {"atoms": 192, "thickness_A": 18.2, "surface_cell": {"a": 10.56, "b": 12.45, "gamma": 90.0}}}, "values": {"surface_energy_J_per_m2": 0.97, "ionisation_energy_eV": 5.35, "electron_affinity_eV": 3.69, "ionisation_energy_hse06_eV": 5.88, "electron_affinity_hse06_eV": 3.33, "gap_at_face_eV": 1.66, "tensile_surface_stress_averaged_over_directions_N_per_m": 0.5, "outer_atoms_move_out_from_slab_middle_A": {"Ag": -0.07, "Fe": -0.26, "O": -0.02}, "moment_within_spheres_of_topmost_atoms_μB": {"Fe": 3.72}, "their_moment_within_spheres_in_the_crystal_μB": {"Fe": 4.01}}, "ground_state": {"method": "r²SCAN+U", "program": "dft", "energy_above_hull_meV_per_atom": 0, "magnetic_order": "antiferromagnetic"}, "notes_on_the_results": {"notes": ["The cut breaks 12.2 Fe–O (2.03 Å) bonds per nm², besides 12.2 Ag–Ag (3.04 to 3.05 Å) contacts, for the two new faces together.", "Another cut of this face gives 1.03 J/m².", "The remaining notes are on the crystal's structure and ground state.", "In its magnetic order, a distortion strains the crystal by up to 0.2%, which is averaged out in the structure that is given."]}, "run_times": {"this_property": ["The learned potential PET-OMat, first guess at the structure, which DFT may not use (32 atoms): 10 s on 4 vCPUs (Intel Xeon).", "The learned potential PET-OMat, screening and relaxations of candidate slabs, 6 runs: from 12 s (at most 96 atoms) to 5.0 min (at most 170 atoms, 5 faces) on 16 vCPUs, summing to 12 min.", "r²SCAN+U relaxation in a fixed cell, 10 runs (spin-polarised, cell with vacuum): from 39 s (32 atoms, 12 k-points, 5 steps) to 15 min (192 atoms, 4 k-points, 7 steps) on 16 vCPUs (AMD EPYC), summing to 59 min.", "r²SCAN+U single point, 18 runs (spin-polarised): from 16 s (32 atoms, 42 k-points) to 9.7 min (128 atoms, 9 k-points, cell with vacuum) on 16 vCPUs (AMD EPYC), summing to 49 min.", "r²SCAN+U single point (32 atoms, 4 k-points, spin-polarised, cell with vacuum): 31 s on 4 vCPUs (AMD EPYC).", "r²SCAN+U single point (192 atoms, 9 k-points, spin-polarised, cell with vacuum): 11 min on 32 vCPUs (AMD EPYC).", "r²SCAN+U single point with band energies, 4 runs (spin-polarised, cell with vacuum): from 2.6 min (64 atoms, 14 k-points, bands at 23 k-points) to 17 min (192 atoms, 4 k-points, bands at 12 k-points) on 16 vCPUs (AMD EPYC), summing to 43 min.", "r²SCAN+U single point with band energies (32 atoms, 24 k-points, bands at 1 k-point, spin-polarised): 40 s on 4 vCPUs (Intel Xeon).", "r²SCAN+U single point with band energies (192 atoms, 9 k-points, bands at 14 k-points, spin-polarised, cell with vacuum): 19 min on 32 vCPUs (AMD EPYC).", "HSE06 single point with band energies (32 atoms, 24 k-points, bands at 6 k-points, spin-polarised): 95 s on 32 vCPUs (AMD EPYC).", "HSE06 single point, 4 runs (spin-polarised, cell with vacuum): from 71 s (32 atoms, 4 k-points) to 8.9 min (128 atoms, 2 k-points) on 16 vCPUs (AMD EPYC), summing to 23 min.", "HSE06 single point (128 atoms, 4 k-points, spin-polarised, cell with vacuum): 21 min on 32 vCPUs (Intel Xeon).", "Together these used 77 vCPU-hours.", "These runs were for 5 cuts of its faces together."]}}